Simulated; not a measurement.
{"formula": "C12H12AgK5N2O22S4", "space_group": "P-1", "property": "orbital make-up of the electronic states", "method": {"name": "r²SCAN+rVV10, with Löwdin's projections of the states", "program": "our DFT code", "known_error": "In our tests on 61 crystals, our DFT code and VASP agreed within 0.05 eV on a centre and 1 point on a share nine times in ten, but another choice of orbitals often changes a share by 10 to 60% of itself, and typically moves a centre by 0.1 eV, or by 0.3 for an early metal's d and 0.7 for a metal's p."}, "notes": ["Our DFT code projects the states on free atoms' orbitals, made orthogonal by Löwdin's method, and our own script averages over energy, so counts and shares are approximate.", "A shell's centre is the mean energy of the middle 80% of its filled states, over all its element's atoms, and its marks are the means around their 10% and 90% points. Its count includes its share of the bonds, so a formally empty shell has one too.", "Energies are from the valence-band top, and states are counted down to −12 eV, or −17 for K 3p. A shell may have gaps between its marks, so its centre is a mean and needn't be a level. Weight in a distant band can pull a mark far out, and the centre too.", "The shares of the highest filled and the lowest empty state are means over any states that are degenerate with them. Those within 0.3 eV can differ, since a flatter band nearby can outweigh that state.", "The rest of the states lies in shells that aren't named, such as most elements' outer s, or in no orbital, as between the atoms. Most metals' empty p shells aren't projected on, so their neighbours' counts and shares take in part of that weight.", "The remaining notes are on the crystal's structure and ground state.", "r²SCAN+rVV10 puts Cu's and Ag's filled d levels too high, so such a compound's gap is typically 0.8 to 1.5 eV too narrow, and can close."], "caution": "Some of these results are doubtful; see the notes after them.", "values": {"filled_shells": {"K 3p": {"electrons_per_atom": 6.0, "centre_eV": -11.61, "lower_mark_eV": -11.9, "upper_mark_eV": -11.2}, "Ag 4d": {"electrons_per_atom": 9.9, "centre_eV": -1.4, "lower_mark_eV": -3.0, "upper_mark_eV": -0.3}, "C 2p": {"electrons_per_atom": 2.7, "centre_eV": -5.1, "lower_mark_eV": -9.9, "upper_mark_eV": -0.9}, "O 2p": {"electrons_per_atom": 4.8, "centre_eV": -3.63, "lower_mark_eV": -7.7, "upper_mark_eV": -1.1}, "N 2p": {"electrons_per_atom": 1.9, "centre_eV": -8.02, "lower_mark_eV": -8.8, "upper_mark_eV": -6.5}, "H 1s": {"electrons_per_atom": 0.5, "centre_eV": -6.9, "lower_mark_eV": -9.3, "upper_mark_eV": -4.2}, "S 3p": {"electrons_per_atom": 1.5, "centre_eV": -6.99, "lower_mark_eV": -10.8, "upper_mark_eV": -4.9}}, "shares_within_0.3_eV_of_the_valence_band_top_percent": {"C 2p": 38, "O 2p": 36, "Ag 4d": 22, "N 2p": 1, "the rest": 3}, "shares_within_0.3_eV_of_the_conduction_band_bottom_percent": {"O 2p": 41, "C 2p": 31, "N 2p": 24, "the rest": 3}, "shares_of_the_highest_filled_state_percent": {"C 2p": 44, "O 2p": 40, "Ag 4d": 13, "N 2p": 1, "the rest": 2}, "shares_of_the_lowest_empty_state_percent": {"O 2p": 40, "C 2p": 34, "N 2p": 23, "the rest": 3}}, "structure": {"cell": {"a": 6.926, "b": 8.982, "c": 11.032, "alpha": 87.51, "beta": 84.58, "gamma": 77.68}, "sites": [["K", "1a", 0, 0, 0], ["K", "2i", 0.2406, -0.0082, 0.5296], ["K", "2i", 0.4131, 0.1178, 0.1944], ["Ag", "1c", 0, 0.5, 0], ["C", "2i", 0.2253, 0.5409, 0.598], ["C", "2i", 0.2182, 0.595, 0.7129], ["C", "2i", 0.3231, 0.3906, 0.5721], ["C", "2i", 0.312, 0.501, 0.805], ["C", "2i", 0.4054, 0.282, 0.6657], ["C", "2i", 0.3957, 0.3513, 0.7833], ["O", "2i", 0.0404, 0.1662, 0.3484], ["O", "2i", 0.0427, 0.2494, 0.1346], ["O", "2i", 0.0843, 0.808, 0.3645], ["O", "2i", 0.116, 0.593, 0.1596], ["O", "2i", 0.2158, 0.874, 0.7748], ["O", "2i", 0.2653, 0.4427, 0.3713], ["O", "2i", 0.3065, 0.8355, 0.1282], ["O", "2i", 0.3601, 0.1193, 0.9252], ["O", "2i", 0.4295, 0.2184, 0.4192], ["O", "2i", 0.4786, 0.1429, 0.651], ["O", "2i", 0.4625, 0.3327, 1.0111], ["N", "2i", 0.3388, 0.3485, 0.4488], ["H", "2i", 0.2057, 0.5106, 0.1981], ["H", "2i", 0.1706, 0.8392, 0.2981], ["H", "2i", 0.1577, 0.6136, 0.526], ["H", "2i", 0.0598, 0.7144, 0.335], ["H", "2i", 0.192, 0.6721, 0.1377], ["H", "2i", 0.3209, 0.5467, 0.8935], ["S", "2i", 0.0789, 0.7766, 0.7529], ["S", "2i", 0.4816, 0.2337, 0.9078]], "relaxed_in": "r²SCAN+rVV10", "starting_structure": "a measured one from the Crystallography Open Database"}, "ground_state": {"method": "r²SCAN+rVV10", "program": "our DFT code", "energy_above_hull_meV_per_atom": 274, "magnetic_order": "none"}, "notes_on_the_results": {"notes": ["What a shell has below the lowest energy that is counted, as in the 2s bands of N, O and F, is left out, so its count can be short. That limit may run through a band here, so the marks and centres of S 3p may depend on it.", "The highest energy at which K 3p holds most of the states is −11.18 eV, with no empty range between that and the next filled states.", "The remaining notes are on the crystal's structure and ground state.", "Its volume ends 8% smaller than in the measured structure from which it began."]}, "run_times": {"this_property": ["Our DFT code, r²SCAN+rVV10 single point with density of states (58 atoms, 36 k-points, 315-point k-mesh for the density of states): 3.3 min on 16 vCPUs (AMD EPYC)."]}}